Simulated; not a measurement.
{"formula": "Li4FePo3O12", "space_group": "P2", "property": "relaxed structure and formation energy", "method": {"name": "r²SCAN", "program": "dft", "known_error": "On oxides and halides in our tests, it missed measured formation enthalpies by 0.07 eV per atom and volumes by 1% on average."}, "notes": ["DFT took every step of the relaxation. No distortion of lower symmetry was looked for, except any that an order of spins or orbitals brings, so the crystal may be unstable against one.", "The hull is built from a list of measured and predicted phases of these elements, in the same method. Most of those were relaxed by a learned potential and then loosely by DFT, which in a few left the potential's cell as it was.", "In our tests the cohesive energies of 22 transition metals missed by 0.4 eV per atom on average, and a compound carries its elements' errors in proportion.", "Without spin–orbit coupling, which lowers free atoms of Tl, Pb, Bi and Po, the cohesive energy is too high.", "The density takes Po's mass number as 209.", "A label such as Li1 counts that element's sites, in the structure's order.", "Nearly all the compounds of Po from which the hull is built are copies of like elements' compounds, so a missing competing phase is likelier than usual.", "Polonium has no stable isotope, so this crystal is radioactive.", "Without spin–orbit coupling, the gap in r²SCAN of a compound of Pb, Bi or Po can be far wider than the real one, as it is in PbTe and Bi₂Te₃.", "r²SCAN can choose the wrong magnetic order, or give one to a crystal that really has none."], "values": {"formation_energy_eV_per_atom": -1.292, "energy_above_hull_meV_per_atom": 122, "cohesive_energy_eV_per_atom": 3.87, "band_gap_eV": 0.35, "gap_is_direct": false, "least_direct_gap_eV": 0.38, "density_g_per_cm3": 6.32, "volume_Å3_per_atom": 11.86, "magnetic_order": "antiferromagnetic", "kind_of_order_is_decided_in_this_method": true, "net_moment_μB_per_formula_unit": 0.0, "dimensions_of_bonding": 3, "is_polar": true, "nearest_neighbours_Å": {"Li–O": 1.9, "Fe–O": 1.98, "Po–O": 2.01}, "neighbours": {"Li1": "6 O (2 at 2.02, 2 at 2.19 and 2 at 2.36 Å) [LiO₆ octahedron, uneven bonds, angles 72 to 107°]", "Li2": "6 O (2 at 2.00 and 4 at 2.28 Å, the nearest two 112° apart) [LiO₆ octahedron, uneven bonds, angles 76 to 112°]", "Li3": "4 O (2 at 1.90 and 2 at 2.27 Å, the nearest two 145° apart) [LiO₄, with angles of 93, 100, 137 and 145°]", "Li4": "6 O (2 at 1.96, 2 at 2.21 and 2 at 2.58 Å, the nearest two 134° apart) [LiO₆ octahedron, uneven bonds, angles 67 to 134°]", "Fe": "6 O (2 at 1.98, 2 at 2.00 and 2 at 2.10 Å) [FeO₆ octahedron, angles 81 to 100°]", "Po1": "6 O (2 at 2.01, 2 at 2.04 and 2 at 2.09 Å) [PoO₆ octahedron, angles 83 to 99°]", "Po2": "6 O (2 at 2.02, 2 at 2.06 and 2 at 2.13 Å) [PoO₆ octahedron, angles 80 to 100°]", "Po3": "6 O (2 at 2.12, 2 at 2.16 and 2 at 2.17 Å) [PoO₆ octahedron, angles 78 to 100°]", "O1 and O2": "2 Li (1 at 1.90 to 1.96 and 1 at 2.28 to 2.36 Å), 1 Po at 2.01 to 2.04 Å and 1 Fe at 2.00 to 2.10 Å", "O3": "2 Po at 2.09 and 2.16 Å and 2 Li at 2.19 and 2.27 Å", "O4": "1 Fe at 1.98 Å, 1 Po at 2.02 Å and 2 Li at 2.21 and 2.28 Å", "O5": "2 Li at 2.00 and 2.58 Å and 2 Po at 2.06 and 2.17 Å", "O6": "1 Li at 2.02 Å and 2 Po at 2.12 and 2.13 Å"}, "shortest_distances_of_other_pairs_Å": {"Li–Li": 2.72, "Fe–Po": 3.08, "Li–Fe": 3.17, "Li–Po": 3.25, "Po–Po": 3.28}, "lowest_mixture_of_other_formulas": [{"formula": "PoO2", "space_group": "Pbca", "share_of_atoms": 0.412, "formation_energy_eV_per_atom": -1.09, "structure_is_by_analogy": true}, {"formula": "Li3FeO4", "space_group": "P2/c", "share_of_atoms": 0.4, "formation_energy_eV_per_atom": -1.885, "structure_is_by_analogy": true}, {"formula": "Li4PoO5", "space_group": "P-1", "share_of_atoms": 0.125, "formation_energy_eV_per_atom": -1.666, "structure_is_by_analogy": true}, {"formula": "O2", "space_group": "C2/m", "share_of_atoms": 0.062, "formation_energy_eV_per_atom": -0.028, "structure_is_from": "the Materials Project"}], "energy_above_that_mixture_meV_per_atom": 122}, "structure": {"cell": {"a": 5.035, "b": 8.867, "c": 5.319, "beta": 92.14}, "sites": [["Li", "1a", 0, 0, 0], ["Li", "1b", 0, 0.4106, 0.5], ["Li", "1c", 0.5, 0.8484, 0], ["Li", "1d", 0.5, 0.5273, 0.5], ["Fe", "1a", 0, 0.606, 0], ["Po", "1b", 0, 0.7802, 0.5], ["Po", "1c", 0.5, 0.3163, 0], ["Po", "1d", 0.5, 0.1005, 0.5], ["O", "2e", 0.2033, 0.7836, 0.1818], ["O", "2e", 0.2067, 0.6135, 0.6854], ["O", "2e", 0.2405, 0.9426, 0.6795], ["O", "2e", 0.2533, 0.4631, 0.164], ["O", "2e", 0.2844, 0.2849, 0.6663], ["O", "2e", 0.2813, 0.1357, 0.1572]], "relaxed_in": "r²SCAN", "before_relaxation": {"source": "a guess, made by putting other elements into another crystal's structure, with its cell estimated from like compounds, by learned potentials and a fit to DFT's volumes", "space_group": "P2", "cell": {"a": 5.025, "b": 8.763, "c": 5.292, "beta": 91.98}, "sites": [["Li", "1a", 0, 0, 0], ["Li", "1b", 0, 0.4116, 0.5], ["Li", "1c", 0.5, 0.8489, 0], ["Li", "1d", 0.5, 0.527, 0.5], ["Fe", "1a", 0, 0.6097, 0], ["Po", "1b", 0, 0.7846, 0.5], ["Po", "1c", 0.5, 0.3152, 0], ["Po", "1d", 0.5, 0.1052, 0.5], ["O", "2e", 0.1991, 0.7867, 0.1859], ["O", "2e", 0.2017, 0.6213, 0.6803], ["O", "2e", 0.2357, 0.9482, 0.664], ["O", "2e", 0.2614, 0.4581, 0.1616], ["O", "2e", 0.2924, 0.2858, 0.6748], ["O", "2e", 0.2927, 0.1367, 0.1625]]}}, "notes_on_the_results": {"notes": ["Spin–orbit coupling is strong in Po, and we haven't tested its effect on these compounds' formation energies. In those of the next element, At, that was about 0.2 eV for each At atom.", "Through its 4 to 6 O, each Li shares faces with 0 to 2 Li, edges with 0 to 2 Li, 0 to 2 Fe and 0 to 3 Po, and corners with 0 to 4 Fe and 2 to 6 Po. Through its 6 O, Fe shares edges with 3 Li and 2 Po, and corners with 6 Li and 2 Po. Through its 6 O, Po1 shares edges with 3 Li and 2 Fe, and corners with 6 Li and 2 Po (Po–O–Po 126°). Through its 6 O, Po2 shares edges with 2 Li and 2 Po, and corners with 6 Li and 2 Fe. Through its 6 O, Po3 shares edges with 1 Li and 2 Po, and corners with 8 Li and 2 Po (Po–O–Po 126°).", "The formation energy is relative to bcc Li, ferromagnetic bcc Fe, simple cubic Po and O₂ molecules.", "Another structure of this formula, one built by analogy with a form of Li₄FeTe₃O₁₂, in space group P1, lies 13 meV per atom below the crystal. That structure has a formation energy of −1.305 eV per atom and 11.3 Å³ per atom, and is listed with 20 atoms in its primitive cell. On its own mesh of k-points, that structure's gap is 0.3 eV in r²SCAN (a full calculation may find another magnetic order, and a gap that differs by about 1 eV).", "The PoO₂ in the mixture lies 73 meV per atom below a measured form, which is in space group Fm-3m (COD 1534201).", "The relaxed crystal is itself among the listed phases, one built by analogy with a form of Li₄FeTe₃O₁₂.", "Its gap is called direct or indirect in the zone of the magnetic cell, which is twice as large as the crystal's primitive cell and folds its bands. The calculation leaves out spin–orbit coupling, which may narrow or close its gap. In our tests on 27 insulators with polonium, it took 0.7 eV off the gap in the median, and up to 1.5.", "Its bands and formation energy have no values with spin–orbit coupling, since the run with it ended with other moments than the run without, which may or may not be the coupling's doing. In r²SCAN their gaps are 0.17 eV with it and 0.35 eV without it, on their own k-mesh."]}, "run_times": {"relaxation_and_ground_state": ["r²SCAN single point, 2 runs (20 atoms): 43 s (90 k-points, light settings) and 1.7 min (48 k-points, spin-polarised) on 4 vCPUs (Intel Xeon).", "r²SCAN single point, 15 runs (spin-polarised): from 21 s (20 atoms, 80 k-points, light settings) to 5.4 min (40 atoms, 200 k-points) on 16 vCPUs, summing to 19 min.", "r²SCAN relaxation, 3 runs: from 5.9 min (20 atoms, 168 k-points, spin-polarised, 14 steps) to 12 min (40 atoms, 45 k-points, spin-polarised, 7 steps) on 16 vCPUs, summing to 25 min.", "r²SCAN single point with band energies, 3 runs (40 atoms, spin-polarised): from 86 s (32 k-points, bands at 14 k-points) to 5.0 min (200 k-points, bands at 36 k-points) on 16 vCPUs, summing to 11 min.", "r²SCAN+SOC single point with band energies (40 atoms, 32 k-points, bands at 14 k-points): 25 min on 32 vCPUs (Intel Xeon).", "Together these used 28 vCPU-hours."]}}